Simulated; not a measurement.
{"formula": "Na3MnIn3O8", "space_group": "R-3m", "property": "magnetic ground state among collinear orders", "method": {"name": "r²SCAN+U (U = 1.7 eV on Mn)", "program": "dft", "known_error": "On oxides and halides with a U in our tests, it told rightly whether a magnet has a net moment or is an antiferromagnet in 158 of 184, missed measured ordered moments by 0.3 μB on average, and gave an order to 10 of 11 that really have none. Its competing phases and elements may have used any of our builds. Put on one zero, their energies agreed within 0.13 meV per atom in nine of ten, but about one magnetic run in fifty ended in another state."}, "notes": ["The moments are spins alone, and a site's is that within a sphere whose radius is about 0.4 of its atom's shortest bond.", "A label such as O2 counts that element's sites, in the structure's order.", "In our tests on oxides, the gap in r²SCAN with a U missed measured ones by 0.5 eV on average, and was about as often too wide as too narrow."], "caution": "Some of these results are doubtful; see the notes after them.", "structure": {"cell": {"a": 6.327, "c": 16.351}, "sites": [["Na", "9d", 0.5, 0, 0.5], ["Mn", "3a", 0, 0, 0], ["In", "9e", 0.5, 0, 0], ["O", "6c", 0, 0, 0.2627], ["O", "18h", 0.149, 0.851, 0.0652]], "relaxed_in": "r²SCAN+U (U = 1.7 eV on Mn)", "starting_structure": "a calculated one from the Alexandria database"}, "values": {"magnetic_order": "antiferromagnetic", "kind_of_order_is_decided_in_this_method": true, "net_moment_μB_per_formula_unit": 0.0, "site_moments_μB": {"Mn": [2.76, -2.76], "O2": [0.03, -0.03]}, "list_of_orders": [{"order": "the ground state's order (spins opposed in 2/3 of the Mn–Mn pairs at 6.33 Å and 2/3 at 6.56 Å)", "energy_meV_per_magnetic_atom": -1.5}, {"order": "spins opposed in 2/3 of the Mn–Mn pairs at 6.33 Å and 1/3 at 6.56 Å", "energy_meV_per_magnetic_atom": -1.4}, {"order": "spins opposed in none of the Mn–Mn pairs at 6.33 Å and all at 6.56 Å", "energy_meV_per_magnetic_atom": -0.3}, {"order": "parallel spins", "energy_meV_per_magnetic_atom": 0}]}, "ground_state": {"method": "r²SCAN+U", "program": "dft", "energy_above_hull_meV_per_atom": 20}, "notes_on_the_results": {"notes": ["By their coarse meshes of k-points, the list's energies can be several meV off.", "Spins are opposed in 2/3 of the Mn–Mn pairs at 6.33 Å and in 2/3 at 6.56 Å. The spins form alternating (012) layers, 4.6 Å apart. With its spins parallel, the net moment is 3.00 μB per formula unit, which counts the spin outside the spheres too.", "This is the lowest state found from five collinear starts. The list's distances and energies, per Mn, are from rougher runs with fewer k-points, on the structure relaxed from parallel spins. With the full k-points, and relaxed only where that promised a gain, this state lies 1.5 meV per Mn below parallel spins. Relaxing this order promised next to no gain, so its structure is the one to which the parallel start relaxed. The list leaves out the state without moments, which lies at +3703."]}}